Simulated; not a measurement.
{"formula": "CuPtPSe2", "space_group": "Cmc2_1", "property": "relaxed structure and formation energy", "method": {"name": "r²SCAN", "program": "dft", "known_error": "On compounds other than oxides and halides in our tests, it missed measured formation enthalpies by 0.06 eV per atom and volumes by 1.6% on average. Its competing phases and elements may have used any of our builds. Put on one zero, their energies agreed within 0.13 meV per atom in nine of ten, but about one magnetic run in fifty ended in another state."}, "notes": ["A learned potential took the relaxation's first steps, and DFT finished it. No distortion of lower symmetry was looked for, except any that an order of spins or orbitals brings, so the crystal may be unstable against one.", "The values with spin–orbit coupling rest on a further run, with no atom moved. All the others leave it out.", "The hull is built from a list of measured and predicted phases of these elements, in the same method. Most of those were relaxed by a learned potential and then loosely by DFT, which in a few left the potential's cell as it was.", "In our tests the cohesive energies of 22 transition metals missed by 0.4 eV per atom on average, and a compound carries its elements' errors in proportion.", "The states at the Fermi level are averaged over about 0.1 eV.", "A label such as Se1 counts that element's sites, in the structure's order.", "The formation energy is relative to fcc Cu, fcc Pt, black P (measured enthalpies usually start from red P or else from white P, which lies higher) and trigonal Se.", "Our list of phases has no other structure of this formula, so none was compared.", "r²SCAN puts Cu's and Ag's filled d levels too high, so such a compound's gap is typically 0.6 to 1.1 eV too narrow, and can close."], "structure": {"cell": {"a": 3.806, "b": 16.399, "c": 5.934}, "sites": [["Cu", "4a", 0, 0.0491, 0], ["Pt", "4a", 0, 0.3136, 0.0148], ["P", "4a", 0, 0.2656, 0.3984], ["Se", "4a", 0, 0.0872, 0.6196], ["Se", "4a", 0, 0.3789, 0.629]], "relaxed_in": "r²SCAN", "before_relaxation": {"source": "a calculated one, made by putting other elements into a structure from the Materials Project or the Crystallography Open Database and relaxing it with the learned potential PET-OMat", "space_group": "Cmc2_1", "cell": {"a": 3.867, "b": 16.422, "c": 5.972}, "sites": [["Cu", "4a", 0, 0.0505, 0], ["Pt", "4a", 0, 0.3132, 0.0201], ["P", "4a", 0, 0.2649, 0.4034], ["Se", "4a", 0, 0.0873, 0.6179], ["Se", "4a", 0, 0.3789, 0.6319]]}}, "values": {"formation_energy_eV_per_atom": -0.437, "energy_above_hull_meV_per_atom": 20, "cohesive_energy_eV_per_atom": 4.04, "band_gap_eV": 0.0, "states_at_fermi_level_per_eV_per_atom": 0.08, "unenhanced_sommerfeld_coefficient_mJ_per_K2_per_mol_of_atoms": 0.18, "density_g_per_cm3": 8.03, "volume_Å3_per_atom": 18.52, "magnetic_order": "none", "formation_energy_with_spin_orbit_eV_per_atom": -0.432, "band_gap_with_spin_orbit_eV": 0.0, "states_at_fermi_level_with_spin_orbit_per_eV_per_atom": 0.07, "dimensions_of_bonding": 3, "is_polar": true, "nearest_neighbours_Å": {"P–Se": 2.31, "Cu–Se": 2.34, "Pt–P": 2.4}, "neighbours": {"Cu": "4 Se (2 at 2.34 and 2 at 2.37 Å) [CuSe₄ tetrahedron, angles 100 to 123°]", "Pt": "3 P (2 at 2.40 and 1 at 2.41 Å) and 3 Se (1 at 2.53 and 2 at 2.58 Å) [PtP₃Se₃ octahedron, angles 80 to 105°]", "P": "1 Se at 2.31 Å and 3 Pt (2 at 2.40 and 1 at 2.41 Å)", "Se1": "2 Cu at 2.34 Å (92° apart) and 2 Pt at 2.58 Å", "Se2": "1 P at 2.31 Å, 2 Cu at 2.37 Å and 1 Pt at 2.53 Å"}, "shortest_distances_of_other_pairs_Å": {"Cu–Cu": 3.38, "Pt–Pt": 3.81}, "lowest_mixture_of_other_formulas": [{"formula": "CuSe", "space_group": "P-3m1", "share_of_atoms": 0.4, "formation_energy_eV_per_atom": -0.203, "structure_is_from": "our own calculations"}, {"formula": "PtP2", "space_group": "Pa-3", "share_of_atoms": 0.3, "formation_energy_eV_per_atom": -0.794, "structure_is_from": "the Materials Project"}, {"formula": "PtSe2", "space_group": "P-3m1", "share_of_atoms": 0.3, "formation_energy_eV_per_atom": -0.458, "structure_is_from": "the Materials Project"}], "energy_above_that_mixture_meV_per_atom": 20}, "notes_on_the_results": {"notes": ["Through its 4 Se, Cu shares corners with 4 Cu (Cu–Se–Cu 92 to 107°) and 6 Pt. Through its 3 Se, Pt shares corners with 6 Cu and 2 Pt (Pt–Se–Pt 95°). That count leaves out P.", "No lower state came from starting with parallel spins.", "It has no gap, as the valence and conduction bands overlap, by at least 0.30 eV.", "With spin–orbit coupling it has no gap, as the valence and conduction bands overlap by at least 0.30 eV. Without it there is none, as they overlap by at least 0.30 eV. The two overlaps come from different k-points, so a change in them needn't all be the coupling's."]}, "run_times": {"relaxation_and_ground_state": ["The learned potential PET-MAD, first guess at the structure, which DFT may not use (10 atoms): 10 s on 4 vCPUs (Intel Xeon).", "r²SCAN single point, 5 runs (10 atoms): from 18 s (162 k-points, light settings) to 47 s (480 k-points) on 4 vCPUs (AMD EPYC), summing to 2.4 min.", "r²SCAN relaxation (10 atoms, 240 k-points, 5 steps): 17 s on 16 vCPUs (AMD EPYC).", "r²SCAN single point with band energies, 2 runs (10 atoms, 288 k-points): 28 s (bands at 228 k-points) and 47 s (bands at 669 k-points) on 16 vCPUs (AMD EPYC).", "r²SCAN single point with band energies (10 atoms, 288 k-points, bands at 14 k-points): 40 s on 4 vCPUs (AMD EPYC).", "r²SCAN single point with density of states (10 atoms, 135 k-points, 1,080-point k-mesh for the density of states): 18 s on 16 vCPUs (AMD EPYC).", "r²SCAN+SOC single point with density of states (10 atoms, 135 k-points, 1,080-point k-mesh for the density of states): 62 s on 16 vCPUs (AMD EPYC).", "r²SCAN+SOC single point with band energies (10 atoms, 135 k-points, bands at 12 k-points): 23 s on 16 vCPUs (AMD EPYC).", "Together these used 65 vCPU-minutes."]}}